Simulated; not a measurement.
{"formula": "Y2C", "space_group": "R-3m", "property": "relaxed structure and ground state", "method": {"name": "PBE+D3", "program": "dft", "in_general": "The crystal is relaxed with density functional theory in a plane-wave PAW code, using PBE+D3, with spin. That is PBE, a GGA functional, with the D3(BJ) correction for dispersion forces. DFT starts from a learned potential's guess (PET-MAD or PET-OMat) where that lies near the starting structure, and from the starting structure too where the guess goes far. A few collinear magnetic orders are tried wherever a moment survives, and the relaxation keeps the starting symmetry unless such an order lowers it. All this is at 0 K, for perfectly ordered crystals, without zero-point energy, spin–orbit coupling or a Hubbard U."}, "caution": "Some of these results are doubtful; see the notes after them.", "structure": {"cell": {"a": 3.576, "c": 18.114}, "sites": [["Y", "6c", 0, 0, 0.2592], ["C", "3a", 0, 0, 0]], "relaxed_in": "PBE+D3", "starting_structure": "a measured one from the Crystallography Open Database", "before_relaxation": {"space_group": "R-3m", "cell": {"a": 3.625, "c": 17.964}, "sites": [["Y", "6c", 0, 0, 0.2579], ["C", "3a", 0, 0, 0]]}}, "values": {"volume_Å3_per_atom": 22.29, "density_g_per_cm3": 4.71, "formation_energy_eV_per_atom": -0.327, "band_gap_eV": 0.0, "magnetic_order": "ferromagnetic", "net_spin_moment_μB_per_formula_unit": 0.39, "largest_atomic_spin_moment_μB": 0.04}, "measured": ["Measured at an unlisted temperature: a = 3.625 Å and c = 17.964 Å (Maehlen et al., Journal of Alloys and Compounds 351, 151, 2003; COD 1531888). The relaxed volume is 1.9% smaller. In the measured cell, the relaxed fractional coordinates put every atom within 0.03 Å of its measured place."], "notes_on_the_results": {"notes": ["Relaxed Y₂C: space group R-3m, 3 atoms in the primitive cell, 22.29 Å³ per atom, 4.71 g/cm³", "Neighbours: Y has 3 C at 2.46 Å and 9 Y (3 at 3.39 and 6 at 3.58 Å). C has 6 Y at 2.46 Å [CY₆ octahedron, angles 87 to 93°].", "The strongest bonds, judged by their lengths, form layers, and the shortest contact between those is Y–Y at 3.94 Å.", "Formation energy: −0.327 eV per atom, from hcp Y (space group P6_3/mmc) and graphite (space group P6_3/mmc).", "Magnetism: ferromagnetic, with a net moment of 0.39 μB per formula unit (μ₀M = 0.068 T). The moments within atomic spheres, whose radii are about 0.4 of each atom's shortest bond and so grow with it, are Y 0.04 μB. DFT often gives a metal weak moments that the real one lacks, so these may not be real.", "This is the lowest state found from seven collinear starts. On the structure relaxed from parallel spins, rougher runs with fewer k-points give the states these energies in meV per Y: parallel, 0; no moments, +8.0. With each relaxed and with the full k-points, the best other state lies 7.3 meV per Y higher. Most of the moment lies outside the spheres of the atoms that count as magnetic, so these energies aren't couplings between those atoms' spins, and aren't counted as such.", "Band gap (PBE+D3): none, so it is a metal. The density of states at the Fermi level, averaged over about 0.1 eV, is 0.53 per eV per atom. Its spin polarisation is 14%, in favour of the minority spin."]}, "run_times": {"this_calculation": ["PBE+D3 single point, 10 runs: from 3 s (3 atoms, 196 k-points, spin-polarised) to 6 s (6 atoms, 250 k-points, spin-polarised, light settings) on 4 vCPUs, summing to 44 s.", "PBE+D3 relaxation (3 atoms, 578 k-points, spin-polarised, 5 steps): 6 s on 4 vCPUs (AMD EPYC).", "PBE+D3 relaxation, 2 runs (3 atoms, 4,000 k-points): 7 s (spin-polarised, 3 steps) and 8 s (5 steps) on 16 vCPUs (AMD EPYC).", "PBE+D3 single point with band energies (3 atoms, 4,000 k-points, bands at 300 k-points, spin-polarised): 12 s on 4 vCPUs (AMD EPYC).", "s-dftd3, D3 dispersion energies at several volumes (3 atoms): 1 s on 4 vCPUs (Intel Xeon).", "Together these used 8.2 vCPU-minutes."]}}